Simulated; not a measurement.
{"formula": "Sn2(SO4)3", "space_group": "R-3", "property": "relaxed structure and formation energy", "method": {"name": "r²SCAN+rVV10", "program": "dft", "known_error": "On layered crystals in our tests, it missed measured formation enthalpies by 0.08 eV per atom and volumes by 1.9% on average. Its competing phases and elements may have used any of our builds. Put on one zero, their energies agreed within 0.13 meV per atom in nine of ten, but about one magnetic run in fifty ended in another state."}, "notes": ["The values with spin–orbit coupling rest on a further run, with no atom moved. All the others leave it out.", "The hull is built from a list of measured and predicted phases of these elements, in the same method. Most of those were relaxed by a learned potential and then loosely by DFT, which in a few left the potential's cell as it was.", "A label such as Sn1 counts that element's sites, in the structure's order.", "The formation energy is relative to grey Sn, orthorhombic S₈ and O₂ molecules.", "The gap in r²SCAN+rVV10 is typically 20 to 30% too narrow, by our tests."], "caution": "Some of these results are doubtful; see the notes after them.", "structure": {"cell": {"a": 8.518, "c": 21.757}, "sites": [["Sn", "6c", 0, 0, 0.1389], ["Sn", "6c", 0, 0, 0.3358], ["S", "18f", 0.008, 0.3286, 0.2504], ["O", "18f", 0.0215, 0.3081, 0.1852], ["O", "18f", 0.0729, 0.8462, 0.0674], ["O", "18f", 0.0754, 0.8558, 0.7191], ["O", "18f", 0.0865, 0.8612, 0.389]], "relaxed_in": "r²SCAN+rVV10", "before_relaxation": {"source": "a calculated one from the Alexandria database", "space_group": "R-3", "cell": {"a": 8.567, "c": 25.177}, "sites": [["Sn", "6c", 0, 0, 0.1385], ["Sn", "6c", 0, 0, 0.3389], ["S", "18f", 0.0142, 0.314, 0.2567], ["O", "18f", 0.0377, 0.2573, 0.2044], ["O", "18f", 0.0669, 0.8307, 0.0763], ["O", "18f", 0.0789, 0.8484, 0.706], ["O", "18f", 0.0923, 0.8663, 0.3871]]}}, "values": {"formation_energy_eV_per_atom": -1.503, "energy_above_hull_meV_per_atom": 24, "cohesive_energy_eV_per_atom": 4.46, "band_gap_eV": 3.48, "gap_is_direct": false, "least_direct_gap_eV": 3.61, "density_g_per_cm3": 3.83, "volume_Å3_per_atom": 13.4, "magnetic_order": "none", "formation_energy_with_spin_orbit_eV_per_atom": -1.5, "band_gap_with_spin_orbit_eV": 3.49, "least_direct_gap_with_spin_orbit_eV": 3.61, "dimensions_of_bonding": 2, "is_polar": false, "nearest_neighbours_Å": {"S–O": 1.44, "Sn–O": 2.03}, "neighbours": {"Sn1": "6 O (3 at 2.31 and 3 at 2.73 Å) [3 more O at 3.14 Å]", "Sn2": "6 O (3 at 2.03 and 3 at 2.04 Å) [SnO₆ octahedron]", "S": "4 O at 1.44 to 1.52 Å", "O1": "1 S at 1.44 Å and 1 Sn at 2.73 Å (S–O–Sn 121°)", "O2": "1 S at 1.47 Å and 1 Sn at 2.31 Å (S–O–Sn 112°)", "O3 and O4": "1 S at 1.51 to 1.52 Å and 1 Sn at 2.03 to 2.04 Å (S–O–Sn 139°)"}, "lowest_mixture_of_other_formulas": [{"formula": "Sn(SO4)2", "space_group": "Pbca", "share_of_atoms": 0.863, "formation_energy_eV_per_atom": -1.504, "structure_is_from": "the Materials Project"}, {"formula": "SnO2", "space_group": "P4_2/mnm", "share_of_atoms": 0.118, "formation_energy_eV_per_atom": -1.953, "structure_is_from": "the Materials Project"}, {"formula": "S", "share_of_atoms": 0.02}], "energy_above_that_mixture_meV_per_atom": 24}, "notes_on_the_results": {"notes": ["DFT reaches this structure both by itself and after a learned potential has taken the relaxation's first steps. No distortion of lower symmetry was looked for, except any that an order of spins or orbitals brings, so the crystal may be unstable against one.", "The crystal's relaxation moved far from the starting structure.", "Through its 6 O, each Sn shares corners with 6 S. Through its 4 O, S shares corners with 4 Sn.", "The strongest bonds, judged by their lengths, form layers, and the shortest contact between those is Sn–O at 2.73 Å.", "Learned potentials relaxed some other structures of this formula and put them higher, and DFT didn't calculate them, so one may still be lower.", "No moments survive from a start with parallel spins.", "The band gap is indirect, from the zone-boundary point k = (0, 0, 1.5) to Γ. The least direct gap lies at Γ. Here k is in the reciprocal axes of the conventional cell."]}, "run_times": {"relaxation_and_ground_state": ["The learned potential PET-MAD, first guess at the structure, which DFT may not use (34 atoms): 15 s on 4 vCPUs (AMD EPYC).", "r²SCAN+rVV10 single point, 2 runs (34 atoms, 25 k-points, spin-polarised): 5 to 12 s each on 16 vCPUs.", "r²SCAN+rVV10 single point (34 atoms, 16 k-points): 11 s on 4 vCPUs (Intel Xeon).", "r²SCAN+rVV10 relaxation, 5 runs (34 atoms): from 3 s (16 k-points, 2 steps) to 45 s (25 k-points, 18 steps) on 16 vCPUs, summing to 76 s.", "r²SCAN+rVV10 single point with band energies, 2 runs (34 atoms, 3×3×3 k-mesh): 9 s (bands at 43 k-points) and 18 s (bands at 21 k-points) on 16 vCPUs.", "r²SCAN+rVV10+SOC single point with band energies (34 atoms, 16 k-points, bands at 10 k-points): 28 s on 16 vCPUs (Intel Xeon).", "Together these used 41 vCPU-minutes."]}}